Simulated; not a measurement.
{"formula": "MnScAlS4", "space_group": "Imma", "property": "refractive index and optical absorption", "method": {"name": "r²SCAN by independent particles, moved to HSE06's gap, without excitons, local fields, phonons or spin–orbit coupling", "program": "dft", "known_error": "We have no test on magnets, and in our tests on 54 other crystals with direct gaps over 1.2 eV, it missed the refractive index measured below the gap by 3% on average."}, "notes": ["HSE06 can hold up moments and open a false gap in a compound that is really a metal, as many with one d electron or a mixed valence are.", "The onsets share the error of HSE06's gap. In our tests on eight chalcogenides of divalent manganese, HSE06 missed the measured gap by 0.3 eV on average, and was about 1 eV too narrow in the one oxide.", "The remaining notes are on the crystal's structure and ground state.", "r²SCAN can choose the wrong magnetic order, or give one to a crystal that really has none."], "caution": "Some of these results are doubtful; see the notes after them.", "structure": {"cell": {"a": 7.296, "b": 7.363, "c": 10.388}, "sites": [["Mn", "4c", 0.25, 0.25, 0.25], ["Sc", "4a", 0, 0, 0], ["Al", "4e", 0, 0.25, 0.6325], ["S", "8h", 0, 0.0068, 0.2471], ["S", "8i", 0.2477, 0.25, 0.0001]], "relaxed_in": "r²SCAN", "starting_structure": "a calculated one from the Alexandria database"}, "values": {"refractive_index_at_long_wavelengths": 2.48, "electronic_permittivity": 6.13, "refractive_index_at_589_nm": 2.67, "refractive_index_at_589_nm_by_polarisation": {"along a": 2.62, "along b": 2.69, "along c": 2.69}, "birefringence_at_long_wavelengths": 0.049, "birefringence_at_589_nm": 0.067, "abbe_number": null, "onset_of_direct_absorption_at_1_per_μm_eV": 2.38, "onset_above_band_gap_eV": 1.1, "onset_of_direct_absorption_at_10_per_μm_eV": 3.15, "direct_absorption_at_589_nm_per_μm": 0.3, "efficiency_of_an_ideal_solar_cell_0.5_μm_thick_by_direct_absorption_percent": 10.2}, "ground_state": {"method": "r²SCAN", "program": "dft", "energy_above_hull_meV_per_atom": 42, "magnetic_order": "antiferromagnetic"}, "notes_on_the_results": {"notes": ["Every transition is moved up by 0.88 eV, which makes the least direct gap 1.28 eV, as in HSE06. That is also its band gap.", "The transition across r²SCAN's least direct gap is forbidden or nearly so: its Kane energy 2|p|²/m is under 0.01 eV. The first transition at that point whose mean Kane energy is 1 eV or more lies 2.10 eV higher.", "Direct absorption that is under 1 per μm, but can still matter in a thick piece, begins at the least direct gap of 1.28 eV.", "The polarisations' onsets lie close together: their spread, from where one reaches 1 per μm to where all do, is 0.05 eV.", "Up to 8 eV, the mean ε₂, smoothed, has peaks of 3.2 at 3.5 eV, 5.3 at 4.3 eV, 8.0 at 5.7 eV and 7.6 at 6.3 eV.", "Light of 589 nm lies above the direct gap, so the index there is the real part of a complex one, which we haven't tested and which can change fast with the wavelength. The mean index rises by 0.1934 from 656 to 486 nm, for an Abbe number of 8.6, which doesn't count, since the crystal absorbs at or near those wavelengths.", "Sunlight (AM1.5G) offers 36.4 mA/cm² above the band gap of 1.28 eV, of which a film 500 nm thick on a mirror, with no reflection at its front, absorbs 11.6. With only the radiative loss of a perfect absorber with that gap, a film's efficiency would be 10.2%. That is as uncertain as the absorption near the edge.", "The shift exceeds the gap that it corrects, so the strength of the absorption near the edge is uncertain. Where that absorption is strong, the index is uncertain too, even at long wavelengths. In a magnet one shift for all transitions is crude, and those within an ion's own shell, which colour many such crystals, are missing.", "The remaining notes are on the crystal's structure and ground state.", "Without a U, the gap in r²SCAN of a compound with moments on an open d shell can be several times too narrow."]}, "run_times": {"this_property": ["HSE06 single point with band energies (28 atoms, 18 k-points, bands at 7 k-points, spin-polarised): 1.7 min on 16 vCPUs (AMD EPYC).", "r²SCAN single point with independent-particle optics, 2 runs (28 atoms, 192 k-points, spin-polarised): 94 s (1 k-point for the optics, 74 empty bands) and 38 min (147 empty bands) on 16 vCPUs (AMD EPYC).", "Together these used 11 vCPU-hours."]}}